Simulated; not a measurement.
{"formula": "Sr2CuRuO6", "space_group": "I4/m", "property": "Mössbauer parameters", "of": {"nucleus": "99Ru"}, "method": {"name": "r²SCAN", "program": "dft", "known_error": "In our tests its isomer shifts missed 11 measured ones by 0.06 mm/s on average, of a range of 1.9."}, "notes": ["The parameters are for atoms at rest. Velocities are for the γ ray of 89.4 keV. They are calculated without the U, on the structure and in the magnetic order that r²SCAN+U gave. The coupling is eQVzz, for the excited level's tabulated quadrupole moment Q of +231 mb (Stone, IAEA, INDC(NDS)-0833, 2021).", "The hyperfine field rests on the calculated magnetic order, leaves out its orbital and dipolar parts, which can be as large, and isn't given as a value. In our tests on two oxides, with parallel spins, it was 0.9 and 2.9 times the measured one.", "The isomer shift is against Ru metal, from the density at the nucleus by a straight line that is fitted to the measured shifts of 11 sites. Four of those are complex ions, which we calculated in salts of our own choice. We haven't compared this nucleus's calculated couplings with measured ones.", "The gradients are those of the magnetic state, whose order, uneven filling of the orbitals or slight distortion can give a site a gradient or an asymmetry that the structure's symmetry forbids.", "The gradient at Ru depends on how its open d shell is filled, which spin–orbit coupling, left out here, can change. In our tests on four salts of Fe with nearly degenerate d orbitals, the splittings were mostly 1.6 to 3 times too large.", "The remaining notes are on the crystal's structure and ground state.", "r²SCAN+U can choose the wrong magnetic order, or give one to a crystal that really has none."], "caution": "The crystal's structure or ground state is in some doubt; see the notes after the results.", "values": {"sites": {"Ru": {"isomer_shift_mm_per_s": 0.25, "quadrupole_coupling_mm_per_s": -0.38, "Vzz_1e21_V_per_m2": -4.96, "asymmetry": 0, "Vzz_axis": "along c (towards a neighbouring O)", "contact_hyperfine_field_T": null}}}, "structure": {"cell": {"a": 5.346, "c": 8.499}, "sites": [["Sr", "4d", 0, 0.5, 0.25], ["Cu", "2a", 0, 0, 0], ["Ru", "2b", 0, 0, 0.5], ["O", "4e", 0, 0, 0.2728], ["O", "8h", 0.1994, 0.3074, 0]], "relaxed_in": "r²SCAN+U (U = 3 eV on Cu)", "starting_structure": "a calculated one from the Alexandria database"}, "ground_state": {"method": "r²SCAN+U", "program": "dft", "energy_above_hull_meV_per_atom": 15, "magnetic_order": "ferrimagnetic"}, "notes_on_the_results": {"notes": ["At Ru the calculation gives a contact hyperfine field of −43.6 T, counted as positive along the crystal's net spin moment.", "By Löwdin's projections, Ru's d orbitals hold 5.94 electrons, and dxy + dx²−y² − (dxz + dyz)/2 − dz² is −0.11, with z along the axis of Vzz. These counts move charge from anions to cations, so they compare only between sites with like neighbours, and to about 0.03 electron. A positive imbalance makes Vzz more positive, but uneven p orbitals, which aren't counted, often outweigh it.", "The remaining notes are on the crystal's structure and ground state.", "The Cu and Ru ions lie on a symmetry axis and, by a rough count from the net moment, may have their d level partly filled. Uniform strains that split it led to no clearly lower state, but no run started from a Jahn–Teller distortion that alternates from ion to ion. So r²SCAN+U could have missed a gap that needs such a distortion, or an order of the orbitals or charges.", "The electrons with a U may settle in several states, and this is the lowest that a search found in this cell.", "The crystal comes out as a metal with its U, which suits insulators: a U favours moments, and an order of charges or orbitals that would open a gap can be missed.", "The ground state leaves out spin–orbit coupling, which is strong on Ru, and can change or remove the moments, and with them the order and any gap."]}, "run_times": {"this_property": ["r²SCAN single point (10 atoms, 75 k-points, spin-polarised): 14 s on 4 vCPUs (AMD EPYC).", "r²SCAN single point, 2 runs (10 atoms, 9×9×9 k-mesh, spin-polarised): 25 to 37 s each on 16 vCPUs (AMD EPYC).", "r²SCAN single point with electric field gradients, 2 runs (10 atoms, spin-polarised): 39 s (12×12×12 k-mesh) and 78 s (15×15×15 k-mesh) on 16 vCPUs (AMD EPYC).", "Together these used 49 vCPU-minutes."]}}